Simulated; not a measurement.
{"material": "amorphous Sb₅₇Te₂₈Se₁₅", "family": "selector and phase-change alloys", "design": {"base": "Sb", "second": "Te", "second_percent": 28, "third": "Se", "third_percent": 15, "fourth": null, "fourth_percent": 0}, "nominal_atomic_percent": {"Sb": 57.0, "Se": 15.0, "Te": 28.0}, "method": "One cell of this glass, which learned potentials quenched from the melt and DFT then relaxed. One cell's values scatter about the glass's. The melts were cooled under a load, which was chosen to bring six trial glasses near their measured densities. So fast a quench leaves more disorder than a real glass has, and the composition may really crystallise or unmix. VASP then calculated the cells in r²SCAN+rVV10 at one k-point, without spin. A cell counts as relaxed if no force is over 0.15 eV/Å. A learned potential proposes how the ions follow a strain or a field, and directions in which it slides are pinned. That can leave one cell's modulus a fifth too high. The moduli are Voigt's averages, an upper bound. Neighbours are counted within 0.4 Å of the sum of their covalent radii but not across four-membered rings, and their means are over the atoms. The mean bond length averages each kind of bond's median. The formation energy is from the elements' crystals and molecules, whose runs had their own cutoff and k-meshes, with no correction. The electrons' responses are plain r²SCAN's. The spectrum is of independent electrons on a finer mesh, with the empty bands raised by HSE06's shift. Tauc's line is fitted where α is 100,000 to 400,000 per cm. The index is at 1550 nm, from that spectrum alone. The index leaves out the defects' absorption, below the Tauc gap or under 0.25 eV in r²SCAN. A nearly gapless cell's index can be a fifth from the others'.", "check_against_measurements": {"summary": "Against measurements on chalcogenide films and glasses, this method's mean error, and its root-mean-square error in a change, were: density 3% low and 4% (32 cases, and 1 with no value); Young's modulus 14% low and 20% (32 cases); index 7% high and 11% (18 cases); dielectric constant κ 4% high and 24% (8 cases, and 2 with no value); Tauc gap 22% low and 29% (27 cases). Over amorphous materials of all sorts, they were 1% high and 2% for 50 bond lengths, and 1% high and 13% for 53 coordination numbers. Between like materials the Tauc gap did no better than predicting no change. There were too few cases to judge dielectric constant κ. No formation energy or thermal conductivity was compared.", "properties": {"density": {"bar": "met", "least_change_taken_as_resolved": "10%"}, "Young's modulus": {"bar": "missed, with an error in a change of 20%, against a bar of 13% and 44% for predicting no change", "least_change_taken_as_resolved": "22%"}, "refractive index": {"bar": "missed, with an error in a change of 11%, against a bar of 3.5% and 22% for predicting no change", "least_change_taken_as_resolved": "13%"}, "mean bond length": {"bar": "missed, with an error in a change of 2.7% among films, against a bar of 2% and 22% for predicting no change", "least_change_taken_as_resolved": "4%"}, "mean coordination number": {"bar": "missed, with an error in a change of 13% (15% among films), against a bar of 10% and 69% for predicting no change", "least_change_taken_as_resolved": "17%"}}, "failed": {"Tauc gap, between like materials": "an error in a change of 29%, against a bar of 9% and 24% for predicting no change"}}, "atoms_in_the_cell": {"Sb": 58, "Se": 15, "Te": 28}, "density_g_per_cm3": 5.828, "youngs_modulus_gpa": 24.914, "mean_coordination": 2.673, "mean_bond_length_angstrom": 2.842, "formation_energy_ev_per_atom": 0.006, "refractive_index": 5.091, "bulk_modulus_gpa": 17.881, "shear_modulus_gpa": 9.826, "hse06_gap_between_levels_at_gamma_ev": 0.319, "failures": ["It gave no response to a field. Its gap in r²SCAN is under 0.25 eV, which is too narrow for a finite field."], "structure_from_the_learned_potential": {"cubic_cell_side_angstrom": 14.714, "positions_angstrom": {"Sb": [[6.244, 0.307, 5.076], [3.289, 2.886, 8.264], [12.656, 9.383, 5.858], [10.739, 11.701, 9.475], [1.513, 2.979, 4.514], [6.119, 13.952, 13.06], [2.419, 13.412, 12.67], [2.917, 6.366, 2.478], [5.397, 1.935, 11.564], [8.063, 7.418, 5.934], [6.981, 5.117, 1.127], [2.529, 13.262, 2.979], [2.565, 4.918, 12.322], [2.81, 7.837, 11.999], [10.354, 10.804, 0.237], [10.86, 1.199, 4.823], [11.586, 12.061, 5.253], [12.165, 7.089, 9.956], [6.257, 9.09, 9.424], [7.115, 5.619, 8.049], [8.99, 13.885, 13.1], [14.006, 10.608, 12.922], [12.85, 3.679, 4.469], [14.682, 14.173, 14.039], [7.191, 2.67, 2.63], [11.337, 1.047, 7.67], [6.796, 10.062, 6.513], [14.175, 10.644, 8.039], [4.771, 0.301, 9.191], [9.77, 0.448, 10.581], [5.343, 13.738, 2.646], [2.312, 9.112, 1.355], [5.917, 11.79, 0.321], [6.157, 9.845, 12.962], [4.59, 4.457, 10.343], [11.043, 5.568, 5.849], [5.569, 1.143, 0.818], [0.328, 14.245, 6.691], [12.889, 1.512, 11.319], [9.208, 7.791, 12.092], [13.523, 5.116, 12.559], [7.016, 1.532, 7.811], [11.814, 4.318, 1.828], [0.831, 1.694, 9.957], [10.597, 8.22, 3.283], [3.004, 10.809, 7.666], [6.35, 12.735, 10.367], [9.776, 1.68, 1.717], [7.826, 4.057, 13.263], [13.053, 7.088, 2.01], [4.332, 10.697, 10.879], [1.611, 7.356, 4.89], [4.181, 8.878, 5.799], [6.273, 9.321, 2.418], [8.853, 13.746, 4.796], [10.36, 5.419, 13.321], [3.013, 11.948, 0.377], [3.113, 2.752, 0.925]], "Se": [[9.641, 7.331, 9.553], [12.622, 9.794, 10.125], [11.534, 10.646, 2.565], [9.564, 1.791, 13.834], [0.498, 4.931, 10.571], [3.832, 3.545, 3.396], [7.767, 10.697, 3.974], [13.849, 6.182, 4.366], [12.44, 13.198, 7.592], [4.665, 4.584, 14.477], [11.408, 4.36, 11.14], [11.978, 9.147, 13.704], [1.234, 11.669, 5.937], [12.978, 6.492, 7.62], [3.941, 10.264, 3.385]], "Te": [[6.072, 6.772, 4.034], [2.631, 1.575, 12.595], [4.455, 8.029, 14.378], [12.942, 14.31, 3.834], [8.723, 11.116, 11.624], [1.336, 13.678, 9.324], [8.683, 13.691, 8.338], [1.339, 8.629, 8.663], [9.475, 5.253, 3.055], [6.702, 6.502, 11.919], [9.005, 8.356, 0.805], [0.855, 5.023, 1.125], [4.528, 7.153, 8.316], [8.918, 13.663, 1.955], [10.004, 10.129, 7.196], [2.803, 0.741, 5.679], [1.751, 4.835, 6.751], [1.083, 0.711, 1.919], [12.651, 13.482, 11.908], [5.582, 3.758, 6.52], [0.023, 9.421, 3.569], [14.223, 11.839, 0.771], [0.554, 8.108, 13.666], [13.774, 2.579, 13.792], [9.648, 3.755, 7.388], [13.921, 2.344, 7.531], [5.3, 12.851, 6.66], [8.106, 2.736, 10.292]]}}, "structure_relaxed_by_dft": {"cubic_cell_side_angstrom": 14.989, "positions_angstrom": {"Sb": [[6.506, 0.001, 5.321], [3.403, 2.973, 8.494], [12.963, 9.421, 6.496], [10.869, 12.028, 9.537], [1.552, 2.98, 4.654], [6.286, 14.192, 13.369], [2.513, 13.759, 12.916], [2.824, 6.447, 2.52], [5.559, 1.968, 11.837], [8.143, 7.495, 6.074], [6.946, 5.099, 0.96], [2.531, 13.407, 2.858], [2.456, 5.015, 12.469], [2.907, 7.967, 12.394], [10.495, 10.978, 0.186], [11.049, 1.379, 5.015], [12.143, 12.523, 5.188], [12.471, 7.397, 10.165], [6.346, 9.016, 9.728], [7.468, 5.581, 8.194], [9.208, 14.242, 13.329], [14.279, 10.746, 13.359], [13.008, 3.935, 4.451], [14.974, 14.486, 14.199], [7.157, 2.714, 2.602], [11.883, 1.081, 7.786], [6.771, 10.042, 6.742], [14.445, 10.882, 8.553], [4.807, 0.563, 9.37], [9.946, 0.571, 10.792], [5.421, 13.918, 2.764], [2.192, 9.243, 1.54], [5.925, 11.964, 0.334], [6.317, 9.924, 13.306], [4.628, 4.555, 10.635], [10.974, 5.754, 5.611], [5.502, 1.105, 0.946], [0.655, 14.423, 6.682], [13.161, 1.56, 11.376], [9.408, 7.843, 12.369], [13.754, 5.188, 12.627], [7.065, 1.549, 7.869], [11.877, 4.339, 1.832], [0.853, 1.823, 9.936], [10.75, 8.425, 3.119], [3.063, 10.971, 7.847], [6.534, 12.858, 10.779], [9.78, 1.672, 1.889], [8.058, 4.042, 13.462], [13.161, 7.268, 1.796], [4.546, 10.777, 11.185], [1.398, 7.391, 4.894], [4.155, 8.894, 6.074], [6.219, 9.325, 2.693], [9.344, 13.928, 5.097], [10.564, 5.467, 13.6], [3.012, 12.085, 0.293], [3.075, 2.808, 0.963]], "Se": [[9.923, 7.561, 9.811], [12.823, 9.984, 10.512], [11.33, 11.006, 2.605], [9.991, 1.654, 14.279], [0.492, 5.072, 10.636], [3.774, 3.689, 3.393], [7.762, 10.659, 4.248], [13.914, 6.515, 4.274], [12.827, 13.59, 7.554], [4.693, 4.581, 14.664], [11.54, 4.437, 11.398], [12.253, 9.299, 14.175], [1.254, 11.788, 6.136], [13.122, 7.053, 7.688], [3.957, 10.317, 3.708]], "Te": [[6.126, 6.792, 4.259], [2.815, 1.622, 12.782], [4.646, 8.08, 14.618], [13.098, 14.85, 3.815], [8.812, 11.214, 11.399], [1.408, 14.039, 9.381], [9.018, 14.05, 8.505], [1.404, 8.892, 8.986], [9.56, 5.467, 3.038], [7.01, 6.406, 12.053], [9.09, 8.549, 0.783], [0.844, 5.048, 1.156], [4.584, 7.109, 8.663], [8.963, 13.907, 2.248], [10.384, 10.411, 7.201], [3.109, 0.928, 5.886], [1.834, 5.129, 6.564], [1.134, 0.684, 1.978], [13.088, 13.841, 12.016], [5.756, 3.83, 6.661], [14.742, 9.626, 2.942], [14.471, 12.2, 0.795], [0.654, 8.288, 14.085], [14.152, 2.658, 13.826], [9.91, 4.026, 7.503], [14.388, 2.422, 7.479], [5.56, 12.938, 6.941], [8.303, 2.81, 10.393]]}}, "run_times": ["melt and quench on a learned NEP in LAMMPS, and an anneal on PET-MAD-S 1.6, 6 runs (99 to 101 atoms): 1,009 to 1,516 s each on 4 vCPUs (AMD EPYC).", "r²SCAN+rVV10 relaxation in VASP, 6 runs (99 to 101 atoms): 1,017 to 1,997 s each on 16 vCPUs (AMD EPYC).", "a step, with no result, 4 runs: 132 to 14,068 s each on 16 vCPUs (AMD EPYC).", "r²SCAN+rVV10 elastic constants in VASP, 6 runs (99 to 101 atoms): 774 to 1,726 s each on 16 vCPUs (AMD EPYC, Intel Xeon).", "HSE06 levels in VASP, 4 runs (99 to 101 atoms): 147 to 375 s each on 16 vCPUs (AMD EPYC, Intel Xeon).", "r²SCAN optical spectrum in VASP, 4 runs (99 to 101 atoms): 408 to 1,014 s each on 16 vCPUs (AMD EPYC, Intel Xeon)."]}